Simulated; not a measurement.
{"formula": "Sr6Bi2O11", "space_group": "P1", "property": "relaxed structure and formation energy", "method": {"name": "r²SCAN", "program": "dft", "known_error": "On oxides and halides in our tests, it missed measured formation enthalpies by 0.07 eV per atom and volumes by 1% on average. Its competing phases and elements may have used any of our builds. Put on one zero, their energies agreed within 0.13 meV per atom in nine of ten, but about one magnetic run in fifty ended in another state."}, "notes": ["A learned potential took the relaxation's first steps, and DFT finished it. No distortion of lower symmetry was looked for, except any that an order of spins or orbitals brings, so the crystal may be unstable against one.", "The values with spin–orbit coupling rest on a further run, with no atom moved. All the others leave it out. In our tests on four compounds of Pb, formation energies lay 0.12 eV per atom below measured enthalpies on average without the coupling, and 0.03 below with it.", "The hull is built from a list of measured and predicted phases of these elements, in the same method. Most of those were relaxed by a learned potential and then loosely by DFT, which in a few left the potential's cell as it was.", "Without spin–orbit coupling, which lowers free atoms of Tl, Pb, Bi and Po, the cohesive energy is too high.", "A label such as Sr1 counts that element's sites, in the structure's order.", "The formation energy is relative to fcc Sr (ferromagnetic in r²SCAN, unlike the real metal; the moments lower that metal by about 8 meV per Sr atom), rhombohedral Bi and O₂ molecules.", "The gap in r²SCAN is typically 20 to 30% too narrow, by our tests."], "values": {"formation_energy_eV_per_atom": -2.376, "energy_above_hull_meV_per_atom": 0, "cohesive_energy_eV_per_atom": 4.83, "band_gap_eV": 2.06, "gap_is_direct": false, "least_direct_gap_eV": 2.18, "density_g_per_cm3": 6.0, "volume_Å3_per_atom": 16.3, "magnetic_order": "none", "formation_energy_with_spin_orbit_eV_per_atom": -2.33, "band_gap_with_spin_orbit_eV": 2.08, "least_direct_gap_with_spin_orbit_eV": 2.21, "dimensions_of_bonding": 3, "is_polar": true, "nearest_neighbours_Å": {"Bi–O": 2.02, "Sr–O": 2.38}, "neighbours": {"Sr1, Sr4, Sr7 and Sr10": "6 O at 2.38 to 2.65 Å", "Sr2, Sr3, Sr8 and Sr9": "7 O at 2.53 to 3.02 Å [more O from 3.45 Å]", "Sr5, Sr6, Sr11 and Sr12": "7 O at 2.49 to 2.85 Å", "Bi1 and Bi3": "5 O at 2.02 to 2.10 Å [BiO₅ trigonal bipyramid]", "Bi2 and Bi4": "6 O at 2.09 to 2.14 Å [BiO₆ octahedron]", "O1, O2, O3, O4, O5, O9, O10, O13, O15, O16, O17, O18 and O19": "1 Bi at 2.09 to 2.14 Å and 4 Sr at 2.38 to 2.96 Å", "O6, O7, O8, O11, O12, O14, O20 and O21": "1 Bi at 2.02 to 2.10 Å and 3 Sr at 2.44 to 2.69 Å", "O22": "1 Bi at 2.11 Å and 4 Sr (3 at 2.40 to 2.67 and 1 at 3.02 Å)"}, "shortest_distances_of_other_pairs_Å": {"Sr–Bi": 3.27, "Sr–Sr": 3.39}, "lowest_mixture_of_other_formulas": [{"formula": "Sr4Bi2O9", "space_group": "P2_1/c", "share_of_atoms": 0.789, "formation_energy_eV_per_atom": -2.206, "structure_is_by_analogy": true}, {"formula": "SrO", "space_group": "Fm-3m", "share_of_atoms": 0.21, "formation_energy_eV_per_atom": -2.976, "structure_is_from": "the Materials Project"}], "energy_above_that_mixture_meV_per_atom": -8}, "structure": {"cell": {"a": 6.062, "b": 6.078, "c": 19.614, "alpha": 81.72, "beta": 82.38, "gamma": 60.26}, "sites": [["Sr", "1a", 0, 0, 0], ["Sr", "1a", 0.0226, 0.0851, 0.8166], ["Sr", "1a", 0.1755, 0.2592, 0.4023], ["Sr", "1a", 0.2254, 0.3612, 0.2188], ["Sr", "1a", 0.3082, 0.315, 0.0292], ["Sr", "1a", 0.3824, 0.4451, 0.6904], ["Sr", "1a", 0.4676, 0.5898, 0.5008], ["Sr", "1a", 0.5226, 0.6326, 0.3185], ["Sr", "1a", 0.6603, 0.7204, 0.9012], ["Sr", "1a", 0.6848, 0.801, 0.7186], ["Sr", "1a", 0.8238, 0.8909, 0.5278], ["Sr", "1a", 0.8713, 0.0465, 0.1902], ["Bi", "1a", 0.0212, 0.2485, 0.6094], ["Bi", "1a", 0.3383, 0.4038, 0.8598], ["Bi", "1a", 0.675, 0.6806, 0.1094], ["Bi", "1a", 0.8461, 0.9556, 0.3592], ["O", "1a", 0.0214, 0.6814, 0.1095], ["O", "1a", 0.0381, 0.526, 0.7933], ["O", "1a", 0.0817, 0.678, 0.9272], ["O", "1a", 0.0919, 0.0686, 0.295], ["O", "1a", 0.1524, 0.6894, 0.4186], ["O", "1a", 0.1639, 0.053, 0.5247], ["O", "1a", 0.1839, 0.4853, 0.5822], ["O", "1a", 0.2193, 0.1048, 0.6949], ["O", "1a", 0.231, 0.1444, 0.9131], ["O", "1a", 0.44, 0.6613, 0.8019], ["O", "1a", 0.4773, 0.8223, 0.0237], ["O", "1a", 0.5106, 0.0535, 0.1376], ["O", "1a", 0.5295, 0.212, 0.3041], ["O", "1a", 0.546, 0.5383, 0.1953], ["O", "1a", 0.5988, 0.1208, 0.7951], ["O", "1a", 0.6114, 0.8392, 0.4236], ["O", "1a", 0.6348, 0.2925, 0.9268], ["O", "1a", 0.6765, 0.5943, 0.6102], ["O", "1a", 0.7474, 0.2476, 0.4244], ["O", "1a", 0.7833, 0.0866, 0.635], ["O", "1a", 0.9076, 0.3078, 0.0813], ["O", "1a", 0.9231, 0.6827, 0.291]], "relaxed_in": "r²SCAN", "before_relaxation": {"source": "a guess, made by putting other elements into another crystal's structure, and relaxing or resizing it with learned potentials", "space_group": "P1", "cell": {"a": 6.076, "b": 6.086, "c": 19.592, "alpha": 81.67, "beta": 82.39, "gamma": 60.23}, "sites": [["Sr", "1a", 0, 0, 0], ["Sr", "1a", 0.0272, 0.0841, 0.8164], ["Sr", "1a", 0.179, 0.2608, 0.4037], ["Sr", "1a", 0.2246, 0.3626, 0.2199], ["Sr", "1a", 0.307, 0.3149, 0.0299], ["Sr", "1a", 0.3894, 0.4416, 0.6908], ["Sr", "1a", 0.474, 0.5894, 0.5007], ["Sr", "1a", 0.5243, 0.6358, 0.3182], ["Sr", "1a", 0.6621, 0.7187, 0.9026], ["Sr", "1a", 0.6911, 0.7976, 0.7199], ["Sr", "1a", 0.8315, 0.8891, 0.5285], ["Sr", "1a", 0.87, 0.0477, 0.1906], ["Bi", "1a", 0.0294, 0.2445, 0.61], ["Bi", "1a", 0.3413, 0.403, 0.8604], ["Bi", "1a", 0.6731, 0.6814, 0.11], ["Bi", "1a", 0.849, 0.9582, 0.3596], ["O", "1a", 0.018, 0.682, 0.11], ["O", "1a", 0.0433, 0.5229, 0.7936], ["O", "1a", 0.0817, 0.6772, 0.9278], ["O", "1a", 0.0936, 0.0696, 0.2947], ["O", "1a", 0.1569, 0.6899, 0.4185], ["O", "1a", 0.1675, 0.0486, 0.5256], ["O", "1a", 0.1949, 0.4783, 0.5809], ["O", "1a", 0.2287, 0.1038, 0.6951], ["O", "1a", 0.2345, 0.1422, 0.9133], ["O", "1a", 0.4421, 0.6616, 0.8025], ["O", "1a", 0.4743, 0.823, 0.0247], ["O", "1a", 0.5074, 0.0532, 0.1394], ["O", "1a", 0.5298, 0.2158, 0.3054], ["O", "1a", 0.5431, 0.5395, 0.1954], ["O", "1a", 0.6047, 0.1197, 0.7962], ["O", "1a", 0.6146, 0.8438, 0.425], ["O", "1a", 0.6349, 0.2946, 0.9282], ["O", "1a", 0.6859, 0.5891, 0.6107], ["O", "1a", 0.7542, 0.2499, 0.4247], ["O", "1a", 0.7945, 0.0793, 0.6372], ["O", "1a", 0.9041, 0.3099, 0.0805], ["O", "1a", 0.9223, 0.6859, 0.2914]]}}, "notes_on_the_results": {"notes": ["Through its 6 to 7 O, each Sr shares faces with 1 to 2 Sr and 0 to 1 Bi, edges with 3 to 5 Sr and 0 to 3 Bi, and corners with 4 to 9 Sr and 0 to 6 Bi. Through their 5 O, Bi1 and Bi3 each share edges with 4 Sr, and corners with 8 Sr. Through their 6 O, Bi2 and Bi4 each share faces with 2 Sr, edges with 6 Sr, and corners with 6 Sr.", "Learned potentials relaxed some other structures of this formula and put them higher, and DFT didn't calculate them. The nearest are in space groups P2_1/m and P4/nmm, and are estimated to lie about 65 and 130 meV per atom higher.", "The relaxed crystal is itself among the listed phases, one built by analogy with a form of Sr₆Nb₂O₁₁.", "No moments survive from a start with parallel spins.", "The band gap is indirect, from the zone-boundary point k = (0, 0.5, 0) to Γ. The least direct gap lies at Γ. Here k is in the reciprocal axes of the conventional cell."]}, "run_times": {"relaxation_and_ground_state": ["The learned potential PET-MAD, first guess at the structure, which DFT may not use (38 atoms): 17 s on 4 vCPUs (AMD EPYC).", "r²SCAN single point, 3 runs (38 atoms): from 13 s (16 k-points) to 38 s (60 k-points) on 16 vCPUs (AMD EPYC), summing to 74 s.", "r²SCAN relaxation (38 atoms, 16 k-points, 7 steps): 30 s on 16 vCPUs (AMD EPYC).", "r²SCAN single point with band energies, 2 runs (38 atoms, 16 k-points): 32 s (bands at 29 k-points) and 60 s (bands at 74 k-points) on 16 vCPUs (AMD EPYC).", "r²SCAN+SOC single point with band energies (38 atoms, 16 k-points, bands at 12 k-points): 72 s on 16 vCPUs (AMD EPYC).", "Together these used 73 vCPU-minutes."]}}